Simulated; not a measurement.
{"film": "amorphous Ga–Zn oxide (Ga:Zn = 1:5)", "defect": "one H in an oxygen vacancy", "method": "Plane-wave PAW DFT in VASP 6.6.1, with the potentials In_d, Ga_d_GW, Zn, O and H, at 450 eV, in a periodic amorphous cell of about 72 metal atoms, made self-consistent at the one k-point (¼, ¼, ¼). Each run begins with a rough one in PBEsol, which in a charged cell gives a BRMIX warning, as it starts from neutral atoms. Every run is a single point at a structure that r²SCAN relaxed in our DFT code, in a cell that a learned potential had quenched. A defect's structure is a minimum from a search about one site. It needn't be the lowest there, nor its charge the stable one. The cell has one defect for about 100 O, and a uniform background cancels any charge. Its O are matched to the perfect film's by the least movement, which also names any vacant site, and a distance from the defect is from the nearest of that site and its H. r²SCAN and LAK are meta-GGAs, and HSE06 is a screened hybrid. A quadrupole coupling, as NMR sees it, is C_Q = eQV_zz/h, where V_zz is the largest principal value in size of the electric field gradient at the nucleus, with the atoms at rest and no spin. η is that tensor's asymmetry, from 0 to 1, and near 1 the sign of C_Q means little. Q is 2.85783 for ²H, −25.58 for ¹⁷O, 772 for ¹¹⁵In, 107 for ⁷¹Ga and 122 for ⁶⁷Zn, in mb (Pyykkö, Mol. Phys. 116, 1328, 2018), the last good to 8%. The cores are frozen, so their polarisation is left out. The atoms described are any H, any hydroxyl's O, the nearest metal to any H on metal and, where electrons are trapped, the nearby metal or pair of metals whose spheres gain most s electrons in r²SCAN. Beside an H, those must also match the metals that hold the electrons in our DFT code. If that leaves no O or no metal, the most changed one is added, which is that within 4 Å whose 1s level the defect moves most, up or down. In, Ga and Zn count as bonded to O within 2.65, 2.35 and 2.5 Å, and to H within 2.45, 2.2 and 2.25, and H to O within 1.3.", "film's_making": "The film is modelled by 7 cubic, periodic and stoichiometric cells of 150 atoms, with no surface and no hydrogen of their own. A learned potential cooled each from a melt, at 30 K/ps from 1,900 to 700 K, at no pressure. Most compositions were cooled more slowly, but those like this one then tend to crystallise. 1 more of this film's cells was dropped for beginning to crystallise. r²SCAN relaxed the cells to zero pressure, though a cube keeps a shear stress of about 1 GPa, and aged them: it put a vacancy (neutral, and +2) or a proton at each O, or a hydride beside each metal atom, relaxed, undid that and relaxed again, and kept any form that was over 0.04 eV lower with no O–O or metal–metal bond. A wider search can still find lower ones. A sputtered or ALD film isn't made so, and its structure may differ.", "known_errors": "Against PySCF's r²SCAN with all electrons in 11 small molecules, the gradients at In, Ga and Zn were on average 10 to 12% too small with the usual potentials, and 2 to 4% with semicore ones, which free the next s and p shells. With either they were about 4% too small at O, and 3% too large at H. In four cells of amorphous InGaZnO₄, semicore potentials raised In's by 10%, Ga's by 9% and Zn's by 4%. No value here is corrected for that. In five defects' cells with the usual potentials, a cutoff of 600 eV or four k-points moved an element's in r²SCAN by under 1% on average. No larger cell was tried, and no second code has repeated a film.", "lab_check": "Against seven measured couplings of Zn, Ga and O in crystalline oxides and hydroxides, r²SCAN's median miss was 20%, which misses our bar of 15%, LAK's 20% and HSE06's 18%. r²SCAN's were 20 to 26% too small at three Ga, 43% at the one Zn, and up to 17% too large at three O. With semicore potentials, which we tried afterwards, its median miss was 18%. We found none at In or H, or in a film.", "series": "Quadrupole couplings: single H atoms in oxygen vacancies in amorphous Ga–Zn oxide (Ga:Zn = 1:5)", "cell": {"name": "cell 7, site 131", "atoms_with_no_defect": "Ga12 Zn60 O78", "side_Å": 12.29, "film's_density_g/cm³": 5.27}, "charge": "+1", "hydrogen_is": "H on metal", "metals_about_the_vacant_site_in_the_perfect_film": "GaZn3", "atoms_within_4_Å_of_the_defect_or_described_below,_by_their_numbers_in_this_cell,_xyz_in_Å": "the vacant site: 0.24 -0.68 0.55; H 149: 0.00 0.00 0.00; Ga 6: 1.26 0.75 0.67; Zn 17: -1.68 0.18 0.50; O 77: 1.22 0.63 2.49; Zn 51: 0.10 -3.14 -0.34; O 142: -0.46 -3.09 1.52; O 138: -0.20 -2.00 -1.93; O 115: -2.12 1.72 -0.70; Zn 63: 0.49 -2.30 2.86; O 111: 2.87 0.29 -0.13; O 102: -1.76 0.45 2.40; O 132: 1.64 2.54 0.24; O 129: 1.59 0.43 -2.67; Ga 4: -0.34 0.34 3.51; Ga 10: 0.23 -0.66 -3.13; O 126: -3.03 -1.14 0.17; O 97: 2.35 -2.26 2.50; Zn 67: -2.49 -2.85 1.01; O 145: -1.25 0.46 -3.26; Ga 7: -1.56 2.08 -2.45; Ga 2: 3.00 -3.18 1.04; O 125: 1.87 -4.02 -0.20; Ga 5: 3.15 2.06 -0.82; O 148: 0.14 -1.29 4.37; O 82: -1.91 -3.76 -0.67", "nuclei": [{"nucleus": "²H of atom 149", "is": "an H on metal", "neighbours_(and_how_many_O_each_metal_has)": "Ga at 1.61 Å (3 O), Zn at 1.76 Å (3 O); nearest O at 2.78 and 2.82 Å", "C_Q_MHz": {"r²SCAN": 0.075, "LAK": 0.078, "HSE06": 0.077}, "η": {"r²SCAN": 0.26, "LAK": 0.25, "HSE06": 0.26}}, {"nucleus": "¹⁷O of atom 77", "is": "the most changed O within 4 Å", "neighbours_(and_how_many_O_each_metal_has)": "Ga at 1.82 Å (3 O), Ga at 1.88 Å (4 O), Zn at 2.05 Å (4 O)", "from_the_defect_Å": 2.54, "in_the_perfect_film": "Ga at 1.83 Å (4 O), Ga at 1.88 Å (4 O), Zn at 2.07 Å (5 O)", "moved_from_there_Å": 0.31, "in_the_perfect_film_in_r²SCAN": {"C_Q_MHz": 5.48, "η": 0.74}, "C_Q_MHz": {"r²SCAN": 5.11, "LAK": 4.78, "HSE06": 5.29}, "η": {"r²SCAN": 0.66, "LAK": 0.68, "HSE06": 0.68}}, {"nucleus": "⁷¹Ga of atom 6", "is": "the nearest metal to an H on metal", "neighbours": "O at 1.82, 1.87 and 1.89 Å; H at 1.61 Å; nearest metal Ga at 2.75 Å", "from_the_defect_Å": 1.61, "in_the_perfect_film": "O at 1.82, 1.83, 1.87 and 1.92 Å; nearest metal Ga at 2.78 Å", "moved_from_there_Å": 0.31, "in_the_perfect_film_in_r²SCAN": {"C_Q_MHz": 28.7, "η": 0.18}, "C_Q_MHz": {"r²SCAN": 18.2, "LAK": 18.1, "HSE06": 18.6}, "η": {"r²SCAN": 0.2, "LAK": 0.2, "HSE06": 0.21}}], "other_atoms_within_4_Å": {"columns": "the atom (and its neighbours), its distance from the defect in Å, C_Q in MHz in the perfect film in r²SCAN, the same here in r²SCAN, LAK and HSE06, and η here in r²SCAN", "rows": ["Zn 17 (3 O and 1 H, was 4 O) 1.76 -12.6 24.3 24.3 24.5 0.17", "Zn 51 (4 O) 2.62 25.5 33.6 34.4 33.9 0.23", "O 142 (Zn4) 2.69 2.65 -3.02 -2.88 -3.13 0.85", "O 138 (Ga2Zn) 2.78 6.15 5.58 5.24 5.77 0.63", "O 115 (Ga2Zn) 2.82 4.70 5.01 4.63 5.22 0.76", "Zn 63 (3 O, was 4 O) 2.83 42.3 59.1 60.0 59.9 0.29", "O 111 (Ga3) 2.89 4.67 5.15 4.89 5.30 0.59", "O 102 (GaZn2) 2.95 5.00 5.06 4.60 5.28 0.38", "O 132 (Ga3) 3.03 4.42 4.51 4.25 4.62 0.39", "O 129 (GaZn2) 3.14 3.88 3.62 3.45 3.69 0.67", "Ga 4 (4 O) 3.18 12.9 19.0 19.0 19.9 0.71", "Ga 10 (4 O) 3.21 -9.8 -11.1 -11.0 -11.6 0.43", "O 126 (Zn4) 3.24 4.07 4.77 4.61 4.86 0.26", "O 97 (Ga2Zn) 3.28 4.86 -4.86 -4.62 -5.03 0.95", "Zn 67 (4 O) 3.51 -16.3 23.3 23.8 23.8 0.82", "O 145 (Ga2Zn) 3.52 5.44 5.54 5.15 5.75 0.66", "Ga 7 (4 O) 3.57 -12.7 12.6 12.5 13.1 0.98", "Ga 2 (4 O) 3.76 7.8 9.1 9.1 9.5 0.92", "O 125 (GaZn3) 3.79 -2.97 -3.03 -2.81 -3.18 0.78", "Ga 5 (4 O) 3.85 34.3 33.8 33.9 34.9 0.67", "O 148 (GaZn3, was GaZn2) 3.87 4.62 4.40 4.11 4.53 0.34", "O 82 (GaZn3) 3.95 -3.40 -2.39 -2.25 -2.54 0.22"]}, "run_times": ["r²SCAN ground state, with core levels and field gradients, in VASP, 2 runs (150 atoms): 424 to 501 s each on 16 vCPUs (AMD EPYC, Intel Xeon).", "LAK ground state, with core levels and field gradients, in VASP (150 atoms): 401 s on 16 vCPUs (AMD EPYC).", "HSE06 ground state, with core levels and field gradients, in VASP (150 atoms): 2,939 s on 16 vCPUs (Intel Xeon)."]}